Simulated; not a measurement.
{"formula": "Sc5Ni2Cu", "space_group": "I4/mcm", "property": "a calculation that gave no result", "of": {"calculation": "magnetocrystalline anisotropy", "settings": {"functional": "r2SCAN", "self-consistent": false}}, "method": {"name": "magnetocrystalline anisotropy, for the crystal as relaxed in r²SCAN", "program": "dft"}, "caution": "The crystal's structure or ground state is in some doubt; see the notes after the results.", "structure": {"cell": {"a": 7.114, "c": 11.722}, "sites": [["Sc", "4c", 0, 0, 0], ["Sc", "16l", 0.1608, 0.6608, 0.1414], ["Ni", "8h", 0.3704, 0.8704, 0], ["Cu", "4a", 0, 0, 0.25]], "relaxed_in": "r²SCAN", "starting_structure": "a calculated one from the Alexandria database"}, "ground_state": {"method": "r²SCAN", "program": "dft", "energy_above_hull_meV_per_atom": 34, "magnetic_order": "ferromagnetic", "kind_of_order_is_decided_in_this_method": false}, "notes_on_the_results": {"notes": ["The anisotropy is not settled, since the spins' response to spin–orbit coupling could not be solved.", "The remaining notes are on the crystal's structure and ground state.", "The magnetic order is undecided, since the lowest states are too close to rank with confidence. DFT often gives a metal weak moments that the real one lacks, so this one's may not be real."]}, "run_times": {"this_calculation": ["r²SCAN single point with force-theorem magnetic anisotropy, stopped by an error (16 atoms, 128 k-points, spin-polarised): 1.7 min on 16 vCPUs (Intel Xeon)."]}}